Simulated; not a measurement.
{"material": "amorphous Al₄₂Te₅₈ oxide", "nominal_atomic_percent": {"Al": 15.05, "O": 64.16, "Te": 20.79}, "how_its_cells_were_made": "The learned potential PET-MAD-S 1.6 cooled 6 melts of about 101 atoms (starting temperature 3000 to 3600 K) at 65 to 80 K/ps, with its pressure corrected to DFT's, to 45% of their starting temperature, and then to 300 K in a few ps. VASP, in r²SCAN+rVV10 without spin, then relaxed each glass's atoms and volume at 0 K. Springs kept the hot anions from pairing. So fast a quench leaves more disorder than a real glass has, and the composition may really crystallise or unmix.", "cells": 6, "density": {"method": "The volume that VASP's r²SCAN+rVV10 gave after the learned potential's quench.", "known_error": "It was 4% from the measured density (root mean square) in 45 oxide glasses and dense films.", "g_per_cm3": 4.67}, "thermal_conductivity": {"method": "Calculated by the harmonic theory of Allen and Feldman, in r²SCAN+rVV10 without spin, by our plane-wave PAW DFT code. That relaxed each cell's atoms again at its volume, to 0.003 eV/Å, and found its force constants by perturbation theory, at 500 eV and Γ. They were interpolated to 4×4×4 wavevectors, with the long-ranged forces of the Born charges. A mode's diffusivity sums its couplings to the others by the heat flux, and we gave that sum's delta function a Gaussian's standard deviation of 1.1 to 1.2 meV, which is four spacings of the lower half of the modes. The modes have Bose–Einstein statistics, and the structure is frozen at every temperature. Anharmonicity, the long free paths of sound waves, any electrons' heat and a film's interfaces are left out.", "known_error": "It usually reads low, and it failed its check on films. For about 55 bulk oxide glasses at room temperature, it gave a median 0.8 of the measured value, and 0.65 to 1.1 for eight in ten. About a quarter of those were measured as diffusivities, which we multiplied by our own heat capacities. For 19 oxide and nitride films the median was 0.8 too, but that range was 0.5 to 1.6, and it predicted the changes between one laboratory's films no better than assuming none. In–Zn and In–Ga–Zn oxides read 0.45 to 0.75, and no oxide of Hf or Zr could be checked. Other temperatures are nearly unchecked, and the cold values can be much lower still, as Si₃N₄'s was at 100 K.", "numerical_tests": "In tests on three to fourteen oxide cells each, other k-points, a higher cutoff or HSE06 moved the value at 300 K by under 2%. Twice the atoms moved Al₂O₃'s by 2%, and SiO₂'s by −1 ± 8%. VASP's force constants, with our own sum, agreed within 3% in two cells.", "cautions": ["Some of these results are doubtful; see the notes after them."], "at_300_k_w_per_m_k": 0.575, "its_standard_error_over_the_cells": 0.01, "by_cell_at_300_k_w_per_m_k": {"1": 0.616, "2": 0.567, "3": 0.603, "4": 0.525, "5": 0.563, "6": 0.574}, "thermal_diffusivity_at_300_k_mm2_per_s": 0.276, "by_temperature_w_per_m_k": {"100 K": 0.308, "150 K": 0.41, "200 K": 0.483, "250 K": 0.536, "300 K": 0.575, "400 K": 0.625, "500 K": 0.654, "600 K": 0.672}, "notes_on_the_results": {"cautions": ["In cells 5 and 6, some interpolated modes away from Γ are imaginary, and are left out."]}}, "minimum_thermal_conductivity": {"method": "Cahill and Pohl's formula, for comparison, with the speeds of sound from Voigt's averages of VASP's r²SCAN+rVV10 elastic constants. For those a learned potential proposed how the ions follow a strain.", "known_error": "For about 75 oxides and nitrides, the value at 300 K was a median 1.0 times the measured one, and 0.7 to 1.6 for eight in ten. Such cells' Young's moduli average about a fifth under the measured ones, so the speeds are probably a tenth low.", "longitudinal_and_transverse_speeds_km_per_s": [3.87, 2.21], "at_300_k_w_per_m_k": 0.73, "at_high_temperature_w_per_m_k": 0.78}, "thermodynamics": {"method": "Our harmonic sums over the same r²SCAN+rVV10 modes of our DFT code, at constant volume.", "known_error": "They weren't checked against measurements. They leave out anharmonicity, expansion, the glass transition and the configurational entropy.", "heat_capacity_j_per_g_k": {"100 K": 0.193, "150 K": 0.28, "200 K": 0.35, "250 K": 0.404, "300 K": 0.446, "400 K": 0.501, "500 K": 0.535, "600 K": 0.555}, "vibrational_entropy_at_300_k_j_per_k_and_mole_of_atoms": 20.2, "zero_point_energy_mev_per_atom": 72.9}, "vibrations": {"method": "Our sums over the same harmonic r²SCAN+rVV10 modes and Allen–Feldman diffusivities of our DFT code, with the cells pooled. A participation ratio is 1 where all atoms share a mode's energy equally.", "known_error": "They weren't checked against measurements. In four cells of various glasses, VASP's wavenumbers agreed within about 5 cm⁻¹ (root mean square). So small a cell describes the lowest band poorly, and overstates a localised mode's participation ratio.", "columns": ["per cent of the modes", "their mean diffusivity in mm²/s", "per cent of the conductivity at 300 K", "their mean participation ratio at Γ", "per cent of the infrared intensity at Γ, by the Born charges of every cell"], "by_wavenumber_per_cm": {"0 to 100": [12.0, 0.448, 26.4, 0.25, 1.3], "100 to 200": [16.5, 0.292, 22.9, 0.34, 4.4], "200 to 300": [15.2, 0.285, 19.1, 0.4, 9.7], "300 to 400": [13.1, 0.252, 13.1, 0.36, 11.4], "400 to 500": [10.2, 0.186, 6.5, 0.26, 12.1], "500 to 600": [9.4, 0.164, 4.4, 0.22, 16.3], "600 to 700": [7.6, 0.175, 3.1, 0.18, 16.5], "700 to 800": [8.1, 0.194, 2.9, 0.17, 15.5], "800 to 900": [6.0, 0.143, 1.3, 0.1, 9.3], "900 to 1000": [1.8, 0.105, 0.2, 0.04, 3.1], "1000 to 1100": [0.2, 0.02, 0.0, 0.02, 0.4]}}, "dielectric_response": {"method": "Perturbation theory in r²SCAN+rVV10 by our DFT code, on a shifted 2×2×2 mesh, with the ions' part from the harmonic modes at Γ. One soft mode can dominate that part in a cell, so these are medians over every cell.", "known_error": "These weren't themselves checked against measurements. In 356 oxide cells both constants were a median 2% above those of a method in VASP, whose static constant erred by about 25% against measured oxides. That one was 1.6 to 1.8 times too high for five of nine films with much La or Zr, and only 0.4 to 0.6 of the four highest measured constants, those of Nb₂O₅, SrTa₂O₆, LaLuO₃ and a bismuth borate.", "electronic_dielectric_constant": 3.73, "static_dielectric_constant": 12.7, "mean_born_charges_e": {"Al": 3.03, "O": -1.95, "Te": 3.83}}, "run_times": ["r²SCAN+rVV10 relaxation, perturbation theory with a field and Allen–Feldman sums in our DFT code, 6 runs (98 to 103 atoms): 553 to 711 s each on 16 vCPUs (AMD EPYC)."]}